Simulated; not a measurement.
{"series": "Guests put into the same voids of amorphous TaC, in which only the guest changes", "guest": "Zn", "host": "amorphous TaC", "what": "One extra Zn atom, put in turn into each cell's roomiest void and the roomiest that lies 4.5 Å or more from that, and the lowest way that was found out of the place in which it comes to rest. That can be the site of a host atom, which it has pushed away. These are single hops, often uphill or with neighbours moving too, and not a path across the film.", "method": "Plane-wave PAW DFT in our DFT code, in neutral cells at the host's own lattice, with a Gaussian smearing of 0.1 eV and no vibrational terms. r²SCAN relaxed the atoms to about 0.025 eV/Å, and ran climbing-image elastic bands to 0.06, at the one k-point (¼, ¼, ¼) and without the program's default test that a top has only one unstable direction. Its energies are single points with a search for lower electronic states, on a shifted 2×2×2 mesh, with a smooth cutoff centred on 510 eV, and are extrapolated to no smearing. PBEsol and RPBE have the same structures, scaled to the host's volume in that functional, with no relaxation or search of their own, so a very low barrier can come out negative. They start from r²SCAN's state, or for a foreign guest from V to Ni afresh, with a moment on it.", "search": "The learned potential PET-MAD-S 1.6 let the guest fall, up to six times, to any lower state that it found within 2 Å or behind a barrier under 0.3 eV. It then pulled it in up to 16 directions until it rested in a well 2 Å or more away, and relaxed up to six of those paths. r²SCAN ran up to four of the lowest. From r²SCAN's start, another learned potential then made bands to up to 32 points around the guest, and r²SCAN ran up to three of the lowest. Where r²SCAN met a lower start, both searches proposed again from there, for up to six rounds in all. r²SCAN's lowest band from the last start that moves the guest 1.8 Å or more is given, with any that ends in a well preferred. In 1 of the voids a like guest's result pointed to a much lower path or site, so its path, or its whole structure with this guest in its place, was tried too, with more rounds from any lower start. ", "definitions": "The solution energy is the cell's with the guest, less the host's and that of an atom of the guest's element. Where the host relaxed to a lower state once the guest was taken out, that state is the reference (host_settled_by_eV). The barrier is the path's top over its start, and the top over the element is the sum of those two. Any settling of the glass along the path counts in its top and end. An element's reference is its crystal, relaxed in each functional: hexagonal close-packed Zn. A rate is (kT/h) exp(−barrier/kT), with that prefactor assumed, for a guest that is already at the start. It ignores the hop back, and so is no rate of diffusion. Neighbours lie within 0.45 Å of the sum of the two covalent radii. Charges and volumes are Bader's, and are null where the program warned of unstable basins at or beside the guest, and for Be, whose charges proved erratic. Moments are Hirshfeld's, and in a host that is otherwise no magnet a small one on the cell alone may be an artefact. atoms_near lists those within 3.6 Å of the guest, by their x, y and z from it in Å. band is at the one k-point, and gives each image's distance of the guest from its start in Å, and its energy in eV. Of the other bands, an unfinished one was usually stopped as too high, so its top is no saddle, and one to no well ends under 0.05 eV below its top. band's_warnings are the program's own codes. estimated_change_at_a_relaxed_volume_eV comes from the pressures and the bulk modulus, and isn't included in any value.", "lab_check": "This missed its check. It rests on three loose measurements of Cu's activation energy, with a mark of 25% on average. The last probably includes the energy of solution, and our mean top over the element is 58% under it. We found no value that we could use for amorphous Ta–N, Ta–Si–N, Ti–Si–N, W–N or a carbide. In 32 scored cases in metallic glasses the same barrier was on average 53% off, and too low in all. So these single hops' barriers and rates shouldn't be taken for those of long-range diffusion. No solution energy was checked.", "known_errors": "Sites differ, so in nitrides and carbides a case's mean solution energy has a standard error of about 0.24 eV (34% of its typical size), and its mean barrier one of 0.23 eV (18%). In other hosts those are 0.16 eV (26%) and 0.18 eV (16%). A missed path leaves a barrier too high, and a missed site leaves a solution energy too high and usually its barrier too low. A settling of the glass that no run exposed counts as binding, and leaves a solution energy too low. The later rounds of the search lowered the first round's top by over 0.1 eV in 161 of 791 voids. In 5% of hops the motion across the top is chiefly the host's, so the barrier of the guest's own step may differ. In 15 cases, a search twice as hard from another seed moved 90 solution energies by a mean of 0.24 eV (31% of their mean size): 22 down and 14 up by over 0.1 eV, and at worst by 2.0. It moved 88 barriers by a mean of 0.29 eV (22% of their mean size): 22 down and 24 up by over 0.1 eV, and at worst by 2.5. It moved those 15 cases' mean barriers by a mean of 0.16 eV (12% of their mean size). Going from the one k-point to the mesh moved 1309 barriers of voids and vacancies by a mean of 0.05 eV (5% of their mean size), and a 3×3×3 mesh then moved 16 voids' barriers by a mean of 0.02 eV (1% of their mean size). VASP's r²SCAN, on the same structures, differed from 23 barriers by a mean of 0.005 eV (0.5% of their mean size). The test of a top's order left 13 voids' barriers unchanged, 12 of them in metallic glasses. Three more, in trial cells of nitrides, gave no comparison, as the repeat found a lower start. No larger cell was tried.", "the_host": {"cells": "3 periodic cells with no surface, chosen from four or five for a low energy and no strong Bragg peak, though so small a cell can be partly ordered or demixed. Learned potentials quenched them from the melt (NEP89, under 1 GPa, at about 800 K/ps; PET-MAD-S 1.6 at about 400 K/ps). The learned PET-MAD-S 1.6 annealed each briefly and kept whichever of 440 or more local disturbances, swaps of unlike atoms among them, lowered it, and r²SCAN relaxed it to about zero stress. Such a glass can still settle further, and a deposited film can be more porous, less pure or crystalline.", "atoms_in_a_cell": {"C": 56, "Ta": 56}, "in_r²SCAN_without_spin": {"density_g_cm3": 13.17, "one_cell's_rough_bulk_modulus_GPa": 240, "states_at_the_Fermi_level_per_eV_and_atom": 0.29, "mean_Bader_charges_e": {"C": -1.66, "Ta": 1.66}}}, "over_the_voids": {"solution_energy_eV": {"count": 6, "mean": {"r²SCAN": 0.29, "PBEsol": -0.06, "RPBE": 0.38}, "r²SCAN's_range": [-0.11, 0.9], "r²SCAN's_standard_error": 0.14, "methods'_agreement_beyond_0.05_eV": {"on_each_member's_sign": {"agree": 2, "disagree": 3, "too_close_to_tell": 1}, "on_each_pair's_order": {"agree": 13, "disagree": 0, "too_close_to_tell": 2}}}, "barrier_eV": {"count": 6, "mean": {"r²SCAN": 1.56, "PBEsol": 1.62, "RPBE": 1.49}, "r²SCAN's_range": [2.5], "r²SCAN's_standard_error": 0.23, "methods'_agreement_beyond_0.05_eV": {"on_each_member's_sign": {"agree": 6, "disagree": 0}, "on_each_pair's_order": {"agree": 12, "disagree": 1, "too_close_to_tell": 2}}}, "top_over_the_element_eV": {"count": 6, "mean": {"r²SCAN": 1.85, "PBEsol": 1.55, "RPBE": 1.88}, "r²SCAN's_range": [1.09, 2.51], "r²SCAN's_standard_error": 0.22, "methods'_agreement_beyond_0.05_eV": {"on_each_member's_sign": {"agree": 6, "disagree": 0}, "on_each_pair's_order": {"agree": 14, "disagree": 1}}}}, "voids": [{"cell": 1, "doubts": ["Some of these results are doubtful; see the notes after them."], "solution_energy_eV": {"r²SCAN": -0.11, "PBEsol": -0.5, "RPBE": -0.06}, "barrier_eV": {"r²SCAN": 1.2, "PBEsol": 1.54, "RPBE": 1.22}, "top_over_the_element_eV": {"r²SCAN": 1.09, "PBEsol": 1.04, "RPBE": 1.16}, "end_over_start_eV": {"r²SCAN": 0.92, "PBEsol": 1.38, "RPBE": 1.0}, "log10_of_the_hop's_rate_per_s": {"100 °C": {"r²SCAN": -3.3, "PBEsol": -7.9, "RPBE": -3.6, "spread": 4.6}, "400 °C": {"r²SCAN": 4.2, "PBEsol": 1.6, "RPBE": 4.0, "spread": 2.6}}, "host_settled_by_eV": {"r²SCAN": 0.77}, "in_r²SCAN": {"start's_distance_from_the_void_Å": 0.6, "at_the_start": {"neighbours": {"C": {"count": 2, "shortest_Å": 2.1, "mean_Å": 2.2}, "Ta": {"count": 7, "shortest_Å": 2.71, "mean_Å": 2.84}}, "charge_e": 0.02, "volume_Å³": 14.6, "moment_μB": 0.0, "atoms_near": "C -0.31 -1.41 1.53; C 1.06 1.53 1.33; Ta -1.54 0.63 -2.13; Ta 2.68 0.59 0.08; Ta -2.50 -0.69 0.94; Ta 1.27 -0.27 2.49; C 1.76 1.68 -1.47; C 2.39 -1.31 -0.99; Ta -0.86 -2.78 -0.08; Ta 0.38 2.92 -0.17; Ta 1.55 -0.20 -2.57; C -1.07 2.63 -1.73; C -3.32 0.45 -0.63; Ta -0.48 2.13 2.66"}, "host_atoms_displaced_over_1_Å_at_the_start": {"C": 2}, "rise_in_the_cell's_pressure_on_insertion_GPa": 0.38, "estimated_change_at_a_relaxed_volume_eV": {"solution_energy": -0.01, "barrier": -0.12}, "at_the_top": {"neighbours": {"C": {"count": 1, "shortest_Å": 2.11, "mean_Å": 2.11}, "Ta": {"count": 7, "shortest_Å": 2.49, "mean_Å": 2.87}}, "charge_e": -0.23, "volume_Å³": 16.1, "moment_μB": 0.0, "atoms_near": "C 0.30 2.08 0.00; Ta -0.93 -2.30 -0.27; Ta 1.52 1.01 1.76; Ta -1.16 1.75 -1.66; C -1.82 -1.04 -1.81; C 2.84 0.24 0.30; Ta 2.02 1.57 -1.29; Ta -2.23 -0.26 1.89; C 1.06 -2.68 0.68; Ta 0.04 -0.57 -3.22; C 0.57 1.43 -2.91; Ta 0.28 -2.08 2.58; C -1.65 -2.57 1.76; Ta -1.27 3.08 1.18; C -2.68 2.32 -0.20; Ta 2.82 -1.72 1.29; C 1.89 -0.65 2.95"}, "moving_most_across_the_top": "the guest", "at_the_end": {"neighbours": {"C": {"count": 1, "shortest_Å": 2.01, "mean_Å": 2.01}, "Ta": {"count": 7, "shortest_Å": 2.53, "mean_Å": 2.84}}, "charge_e": -0.19, "volume_Å³": 15.5, "moment_μB": 0.0}, "jump_Å": 3.11, "neighbours_left_behind": 7, "other_atoms_that_moved_over_1_Å": [], "band": [[0.0, 0.0], [0.1, 0.11], [0.4, 0.11], [0.5, 0.04], [0.6, 0.32], [1.5, 0.93], [2.4, 1.18], [3.1, 1.07]], "band's_warnings": ["neb_end_point"], "other_bands'_tops_eV": ["1.18", "3.22 (unfinished)", "5.38 (unfinished)"], "moved_with_spin": false, "rise_in_the_cell's_pressure_from_start_to_top_GPa": 1.58}, "notes_on_the_results": {"doubts": ["The host settled by 0.8 eV around this guest, so its cell is no longer quite the one that other guests met."]}}, {"cell": 1, "doubts": ["Some of these results are doubtful; see the notes after them."], "solution_energy_eV": {"r²SCAN": 0.38, "PBEsol": -0.01, "RPBE": 0.42}, "barrier_eV": {"r²SCAN": 1.38, "PBEsol": 1.44, "RPBE": 1.42}, "top_over_the_element_eV": {"r²SCAN": 1.76, "PBEsol": 1.43, "RPBE": 1.84}, "end_over_start_eV": {"r²SCAN": 0.9, "PBEsol": 0.7, "RPBE": 0.75}, "log10_of_the_hop's_rate_per_s": {"100 °C": {"r²SCAN": -5.8, "PBEsol": -6.6, "RPBE": -6.3, "spread": 0.8}, "400 °C": {"r²SCAN": 2.8, "PBEsol": 2.4, "RPBE": 2.5, "spread": 0.4}}, "host_settled_by_eV": {"r²SCAN": 1.37}, "in_r²SCAN": {"start's_distance_from_the_void_Å": 0.5, "at_the_start": {"neighbours": {"C": {"count": 3, "shortest_Å": 2.01, "mean_Å": 2.16}, "Ta": {"count": 8, "shortest_Å": 2.74, "mean_Å": 2.97}}, "charge_e": 0.62, "volume_Å³": 12.0, "moment_μB": 0.0}, "host_atoms_displaced_over_1_Å_at_the_start": {"C": 5, "Ta": 1}, "rise_in_the_cell's_pressure_on_insertion_GPa": 0.86, "estimated_change_at_a_relaxed_volume_eV": {"solution_energy": -0.04, "barrier": 0.01}, "at_the_top": {"neighbours": {"C": {"count": 3, "shortest_Å": 2.02, "mean_Å": 2.05}, "Ta": {"count": 6, "shortest_Å": 2.76, "mean_Å": 2.93}}, "charge_e": 0.62, "volume_Å³": 11.7, "moment_μB": 0.0, "atoms_near": "C 0.97 -0.71 -1.62; C 0.45 -1.42 1.43; C -2.01 0.06 0.47; C 0.47 1.53 2.11; Ta 1.37 2.39 0.18; Ta 1.79 -2.10 -0.11; Ta -1.49 2.14 1.15; C -2.77 -0.88 -0.31; Ta -1.24 -0.74 2.57; Ta 0.36 0.95 -2.81; Ta 1.81 -0.30 2.68; Ta -2.91 1.20 -1.24; C -1.84 0.36 -2.93; Ta -2.20 -1.67 -2.24"}, "moving_most_across_the_top": "Ta, 2.8 Å from the guest", "at_the_end": {"neighbours": {"C": {"count": 4, "shortest_Å": 2.07, "mean_Å": 2.2}, "Ta": {"count": 6, "shortest_Å": 2.81, "mean_Å": 2.97}}, "charge_e": 0.74, "volume_Å³": 12.2, "moment_μB": 0.0}, "jump_Å": 3.82, "neighbours_left_behind": 10, "other_atoms_that_moved_over_1_Å": ["Ta 2.7"], "band": [[0.0, 0.0], [0.7, 0.18], [1.5, 0.66], [2.1, 0.83], [2.3, 1.08], [2.8, 1.16], [3.1, 1.19], [3.4, 1.45], [3.6, 1.35], [3.8, 1.19], [3.8, 1.03]], "other_bands'_tops_eV": ["1.84 (unfinished)", "2.74 (unfinished)", "4.83 (unfinished)"], "proposed_paths_that_gave_no_band": 1, "moved_with_spin": false, "rise_in_the_cell's_pressure_from_start_to_top_GPa": -0.18}, "notes_on_the_results": {"doubts": ["The host settled by 1.4 eV around this guest, so its cell is no longer quite the one that other guests met."]}}, {"cell": 2, "doubts": ["Some of these results are doubtful; see the notes after them."], "solution_energy_eV": {"r²SCAN": 0.9, "PBEsol": 0.48, "RPBE": 0.98}, "barrier_eV": {"r²SCAN": 1.18, "PBEsol": 1.28, "RPBE": 1.02}, "top_over_the_element_eV": {"r²SCAN": 2.08, "PBEsol": 1.76, "RPBE": 2.01}, "end_over_start_eV": {"r²SCAN": -0.4, "PBEsol": -0.32, "RPBE": -0.41}, "log10_of_the_hop's_rate_per_s": {"100 °C": {"r²SCAN": -3.1, "PBEsol": -4.4, "RPBE": -1.0, "spread": 3.4}, "400 °C": {"r²SCAN": 4.3, "PBEsol": 3.6, "RPBE": 5.5, "spread": 1.9}}, "in_r²SCAN": {"start's_distance_from_the_void_Å": 0.7, "at_the_start": {"neighbours": {"C": {"count": 4, "shortest_Å": 2.02, "mean_Å": 2.2}, "Ta": {"count": 9, "shortest_Å": 2.61, "mean_Å": 2.87}}, "charge_e": 0.57, "volume_Å³": 10.4, "moment_μB": 0.0, "atoms_near": "C 0.71 1.85 0.40; C -0.33 -1.92 -0.97; C -0.65 -0.44 2.12; C -0.68 0.51 -2.16; Ta -1.24 -2.09 0.94; Ta 1.08 -0.89 -2.34; Ta 0.72 2.03 -1.73; Ta 0.53 1.38 2.35; Ta 2.74 0.52 0.25; C -2.80 -0.75 0.21; Ta -2.11 -1.03 -1.75; Ta 1.23 -1.48 2.33; Ta -2.37 0.89 1.71; Ta 1.52 -2.71 -0.30; C 2.45 0.77 -1.85; C -2.64 2.27 -0.02; C 2.38 0.39 2.54; Ta -0.89 3.43 0.35"}, "host_atoms_displaced_over_1_Å_at_the_start": {}, "rise_in_the_cell's_pressure_on_insertion_GPa": 0.72, "estimated_change_at_a_relaxed_volume_eV": {"solution_energy": -0.01, "barrier": -0.06}, "at_the_top": {"neighbours": {"C": {"count": 2, "shortest_Å": 2.18, "mean_Å": 2.3}, "Ta": {"count": 9, "shortest_Å": 2.7, "mean_Å": 2.95}}, "charge_e": 0.21, "volume_Å³": 13.6, "moment_μB": 0.0, "atoms_near": "C -0.73 -0.75 1.91; C -0.85 0.20 -2.25; C -0.48 -2.22 -1.11; Ta 0.51 1.77 -1.97; C -0.67 2.19 1.50; Ta 2.75 0.00 0.12; Ta 0.33 0.91 2.64; Ta 0.95 -1.14 -2.40; Ta -1.36 -2.36 0.80; Ta -2.44 0.74 1.53; C 2.28 0.54 -1.92; Ta 1.14 -1.83 2.20; C -2.95 -1.05 0.09; Ta -2.25 -1.33 -1.86; C 2.25 0.02 2.38; Ta 1.36 -3.03 -0.46; C -2.94 2.02 -0.25"}, "moving_most_across_the_top": "C, 2.7 Å from the guest", "at_the_end": {"neighbours": {"C": {"count": 3, "shortest_Å": 2.06, "mean_Å": 2.15}, "Ta": {"count": 9, "shortest_Å": 2.7, "mean_Å": 2.9}}, "charge_e": 0.41, "volume_Å³": 11.2, "moment_μB": 0.0}, "jump_Å": 3.67, "neighbours_left_behind": 9, "other_atoms_that_moved_over_1_Å": [], "band": [[0.0, 0.0], [0.2, 0.34], [0.4, 1.2], [0.4, 0.98], [0.7, 0.11], [1.9, -0.36], [2.8, -0.27], [3.0, 0.33], [3.3, 0.21], [3.6, -0.54], [3.7, -0.55]], "band's_warnings": ["neb_end_point"], "other_bands'_tops_eV": ["1.75", "1.82 (unfinished)", "2.38 (unfinished)", "3.89 (unfinished)"], "moved_with_spin": false, "rise_in_the_cell's_pressure_from_start_to_top_GPa": 1.31}, "notes_on_the_results": {"doubts": ["The motion across the top is chiefly that of other atoms, so the barrier of the hopping atom's own step may differ."]}}, {"cell": 2, "solution_energy_eV": {"r²SCAN": 0.3, "PBEsol": -0.06, "RPBE": 0.42}, "barrier_eV": {"r²SCAN": 1.99, "PBEsol": 2.25, "RPBE": 1.86}, "top_over_the_element_eV": {"r²SCAN": 2.29, "PBEsol": 2.2, "RPBE": 2.27}, "end_over_start_eV": {"r²SCAN": 1.62, "PBEsol": 1.79, "RPBE": 1.46}, "log10_of_the_hop's_rate_per_s": {"100 °C": {"r²SCAN": -14.0, "PBEsol": -17.6, "RPBE": -12.2, "spread": 5.4}, "400 °C": {"r²SCAN": -1.7, "PBEsol": -3.7, "RPBE": -0.8, "spread": 2.9}}, "in_r²SCAN": {"start's_distance_from_the_void_Å": 2.5, "at_the_start": {"neighbours": {"C": {"count": 4, "shortest_Å": 2.06, "mean_Å": 2.15}, "Ta": {"count": 9, "shortest_Å": 2.64, "mean_Å": 2.87}}, "charge_e": 0.51, "volume_Å³": 10.4, "moment_μB": 0.0}, "host_atoms_displaced_over_1_Å_at_the_start": {}, "rise_in_the_cell's_pressure_on_insertion_GPa": 0.89, "estimated_change_at_a_relaxed_volume_eV": {"solution_energy": -0.01, "barrier": -0.13}, "at_the_top": {"neighbours": {"C": {"count": 1, "shortest_Å": 2.0, "mean_Å": 2.0}, "Ta": {"count": 5, "shortest_Å": 2.45, "mean_Å": 2.71}}, "charge_e": 0.16, "volume_Å³": 14.5, "moment_μB": 0.0}, "moving_most_across_the_top": "the guest", "at_the_end": {"neighbours": {"C": {"count": 3, "shortest_Å": 2.17, "mean_Å": 2.33}, "Ta": {"count": 9, "shortest_Å": 2.71, "mean_Å": 2.92}}, "charge_e": 0.17, "volume_Å³": 13.8, "moment_μB": 0.0}, "jump_Å": 3.43, "neighbours_left_behind": 10, "other_atoms_that_moved_over_1_Å": ["C 2.0"], "band": [[0.0, 0.0], [0.1, 0.01], [0.3, 0.21], [0.5, 0.66], [0.6, 0.92], [0.6, 0.59], [1.0, 0.82], [1.7, 1.49], [2.4, 1.91], [3.0, 1.7], [3.4, 1.53]], "other_bands'_tops_eV": ["2.38 (unfinished)", "3.02 (unfinished)", "3.98 (unfinished)"], "moved_with_spin": false, "rise_in_the_cell's_pressure_from_start_to_top_GPa": 1.96}}, {"cell": 3, "doubts": ["Some of these results are doubtful; see the notes after them."], "solution_energy_eV": {"PBEsol": -0.07, "RPBE": 0.36}, "barrier_eV": {"PBEsol": 0.72, "RPBE": 1.01}, "top_over_the_element_eV": {"PBEsol": 0.65, "RPBE": 1.37}, "end_over_start_eV": {"PBEsol": 0.22, "RPBE": 0.24}, "log10_of_the_hop's_rate_per_s": {"100 °C": {"r²SCAN": -2.2, "PBEsol": 3.2, "RPBE": -0.8, "spread": 5.4}, "400 °C": {"r²SCAN": 4.8, "PBEsol": 7.8, "RPBE": 5.6, "spread": 3.0}}, "in_r²SCAN": {"start's_distance_from_the_void_Å": 0.3, "at_the_start": {"neighbours": {"C": {"count": 3, "shortest_Å": 2.09, "mean_Å": 2.19}, "Ta": {"count": 9, "shortest_Å": 2.84, "mean_Å": 3.03}}, "charge_e": 0.54, "volume_Å³": 12.0, "moment_μB": 0.0, "atoms_near": "C 1.87 0.65 -0.67; C -1.71 -1.43 -0.06; C 0.88 -1.51 1.42; C -2.13 -1.07 -1.31; C -0.04 0.45 -2.78; C -1.24 0.65 2.47; Ta -0.86 2.41 1.23; Ta 2.70 -0.86 0.53; Ta -1.86 1.23 -1.90; Ta -1.17 -2.03 1.79; Ta 0.90 0.11 2.89; Ta 0.67 -3.03 -0.19; Ta 1.08 2.25 -1.87; Ta 1.80 -0.44 -2.52; C -2.60 1.94 0.01; Ta 2.19 2.29 0.72; C 2.41 -2.32 -1.20"}, "host_atoms_displaced_over_1_Å_at_the_start": {}, "rise_in_the_cell's_pressure_on_insertion_GPa": 0.55, "estimated_change_at_a_relaxed_volume_eV": {"solution_energy": -0.01, "barrier": 0.01}, "at_the_top": {"neighbours": {"C": {"count": 4, "shortest_Å": 2.11, "mean_Å": 2.25}, "Ta": {"count": 9, "shortest_Å": 2.78, "mean_Å": 3.06}}, "charge_e": 0.55, "volume_Å³": 12.3, "moment_μB": 0.0, "atoms_near": "C 1.92 0.81 -0.34; C -2.21 0.22 0.01; C 0.88 -1.35 1.69; C 0.02 0.42 -2.30; Ta -1.74 1.41 -1.64; Ta 1.90 -0.37 -2.19; Ta -1.23 -1.70 2.04; Ta 0.72 -2.86 0.10; Ta 2.76 -0.70 0.85; C -2.85 -0.77 0.76; C -1.13 0.72 2.75; Ta 1.17 2.35 -1.59; Ta -0.83 2.66 1.53; C -2.54 1.97 0.33; Ta 0.97 0.25 3.20; Ta -0.96 -1.38 -2.92; C 2.51 -2.16 -0.90; Ta 2.28 2.42 1.02"}, "moving_most_across_the_top": "C, 2.2 Å from the guest", "at_the_end": {"neighbours": {"C": {"count": 1, "shortest_Å": 2.05, "mean_Å": 2.05}, "Ta": {"count": 7, "shortest_Å": 2.76, "mean_Å": 2.94}}, "charge_e": 0.03, "volume_Å³": 16.1, "moment_μB": 0.0}, "jump_Å": 2.08, "neighbours_left_behind": 8, "other_atoms_that_moved_over_1_Å": ["C 2.4", "C 2.0"], "band": [[0.0, 0.0], [0.1, 0.47], [0.3, 0.53], [0.3, 0.53], [0.3, 1.1], [0.3, 0.84], [0.2, 0.69], [0.1, 0.94], [0.4, 0.83], [1.3, 0.94], [2.1, 0.49]], "other_bands'_tops_eV": ["1.65", "1.65", "4.21 (unfinished)", "5.57 (unfinished)"], "moved_with_spin": false, "rise_in_the_cell's_pressure_from_start_to_top_GPa": -0.97}, "notes_on_the_results": {"doubts": ["The motion across the top is chiefly that of other atoms, so the barrier of the hopping atom's own step may differ."]}}, {"cell": 3, "solution_energy_eV": {"r²SCAN": 0.01, "PBEsol": -0.22, "RPBE": 0.18}, "barrier_eV": {"r²SCAN": 2.5, "PBEsol": 2.47, "RPBE": 2.42}, "top_over_the_element_eV": {"r²SCAN": 2.51, "PBEsol": 2.25, "RPBE": 2.59}, "end_over_start_eV": {"r²SCAN": 1.56, "PBEsol": 1.59, "RPBE": 1.56}, "log10_of_the_hop's_rate_per_s": {"100 °C": {"r²SCAN": -20.9, "PBEsol": -20.5, "RPBE": -19.8, "spread": 1.1}, "400 °C": {"r²SCAN": -5.6, "PBEsol": -5.4, "RPBE": -5.0, "spread": 0.6}}, "in_r²SCAN": {"start's_distance_from_the_void_Å": 0.5, "at_the_start": {"neighbours": {"C": {"count": 4, "shortest_Å": 2.14, "mean_Å": 2.24}, "Ta": {"count": 7, "shortest_Å": 2.65, "mean_Å": 2.84}}, "charge_e": 0.21, "volume_Å³": 12.0, "moment_μB": 0.0, "atoms_near": "C 1.74 -0.85 -0.92; C -1.02 -1.70 -0.94; C -1.32 -0.49 -1.69; C 1.40 1.26 1.51; Ta 0.76 -2.54 0.03; Ta 0.18 2.67 0.43; C 1.71 -0.04 -2.10; Ta -0.44 0.67 2.60; Ta -2.47 1.16 -0.61; Ta -2.06 -1.51 1.32; Ta 0.49 1.65 -2.52; C -1.73 2.17 1.29; Ta 2.87 1.06 -0.58; C -1.14 2.81 -1.51; C 1.68 2.92 -1.03; C 2.28 -2.20 1.64"}, "host_atoms_displaced_over_1_Å_at_the_start": {}, "rise_in_the_cell's_pressure_on_insertion_GPa": 0.85, "estimated_change_at_a_relaxed_volume_eV": {"solution_energy": -0.02, "barrier": -0.07}, "at_the_top": {"neighbours": {"C": {"count": 4, "shortest_Å": 1.85, "mean_Å": 1.93}, "Ta": {"count": 6, "shortest_Å": 2.58, "mean_Å": 2.93}}, "charge_e": 0.72, "volume_Å³": 10.2, "moment_μB": 0.0}, "moving_most_across_the_top": "the guest", "at_the_end": {"neighbours": {"C": {"count": 6, "shortest_Å": 1.96, "mean_Å": 2.16}, "Ta": {"count": 6, "shortest_Å": 2.62, "mean_Å": 2.79}}, "charge_e": 0.61, "volume_Å³": 9.4, "moment_μB": 0.0}, "jump_Å": 2.6, "neighbours_left_behind": 6, "other_atoms_that_moved_over_1_Å": [], "band": [[0.0, 0.0], [0.5, 0.44], [1.0, 1.56], [1.7, 2.54], [2.2, 2.21], [2.5, 1.71], [2.6, 1.5]], "other_bands'_tops_eV": ["2.54", "2.54", "4.69 (unfinished)"], "moved_with_spin": false, "rise_in_the_cell's_pressure_from_start_to_top_GPa": 1.18}}], "run_times": ["a search for paths on the learned potential PET-MAD-S 1.6 (113 atoms): 5,393 s on 16 vCPUs (AMD EPYC).", "r²SCAN relaxations and elastic bands in our DFT code, for a guest in a void, 13 runs (113 atoms): 28 to 89 s each on one H100.", "searches for saddles and their ends with a learned potential, and not DFT, 6 runs (113 atoms): 46 to 192 s each on one shared H100.", "searches for lower electronic states, and single points in r²SCAN, PBEsol and RPBE, in our DFT code, 9 runs (112 to 113 atoms): 33 to 113 s each on one H100.", "r²SCAN relaxation of an element's crystal in our DFT code (2 atoms): 9 s on 8 vCPUs (AMD EPYC).", "PBEsol relaxation of an element's crystal in our DFT code (2 atoms): 6 s on 8 vCPUs (AMD EPYC).", "RPBE relaxation of an element's crystal in our DFT code (2 atoms): 7 s on 8 vCPUs (AMD EPYC).", "searches for lower electronic states, and single points in r²SCAN, PBEsol and RPBE, in our DFT code, 2 runs (112 atoms): 33 to 38 s each on one H200."]}